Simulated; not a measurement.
{"formula": "Mg7Sn", "space_group": "P-6m2", "property": "electric field gradients and quadrupole couplings", "method": {"name": "r²SCAN", "program": "dft", "known_error": "In our tests on 74 crystals, 83 quadrupole couplings of various elements lay typically 10% from the measured ones, and within 25% four times in five, though small ones can be far off."}, "notes": ["The gradients are for atoms at rest. Vzz is the tensor's principal value of largest size. A coupling is the size of eQVzz/h, for the isotope's tabulated quadrupole moment Q (Stone, IAEA, INDC(NDS)-0833, 2021). A site's number counts its element's sites in the structure's order.", "Spin–orbit coupling is left out, which can move the gradients at and beside Sn. In our tests it moved some heavy elements' by next to nothing, and Bi's in Bi₂Se₃ by over half."], "caution": "Some of these results are doubtful; see the notes after them.", "structure": {"cell": {"a": 6.337, "c": 5.186}, "sites": [["Mg", "1a", 0, 0, 0], ["Mg", "3j", 0.5015, 0.4985, 0], ["Mg", "3k", 0.8341, 0.1659, 0.5], ["Sn", "1d", "1/3", "2/3", 0.5]], "relaxed_in": "r²SCAN", "starting_structure": "a calculated one from the Materials Project"}, "values": {"sites": {"Mg1": {"Vzz_1e21_V_per_m2": 0.1, "asymmetry": 0.0, "Vzz_axis": "along c", "isotope": "25Mg", "quadrupole_coupling_size_MHz": 0.466, "highest_NQR_line_MHz": 0.14}, "Mg2": {"Vzz_1e21_V_per_m2": -0.42, "asymmetry": 0.95, "Vzz_axis": "at right angles to c (towards a neighbouring Mg)", "isotope": "25Mg", "quadrupole_coupling_size_MHz": 2.01, "highest_NQR_line_MHz": 0.537}, "Mg3": {"Vzz_1e21_V_per_m2": 0.44, "asymmetry": 0.64, "Vzz_axis": "at right angles to c (towards a neighbouring Sn)", "isotope": "25Mg", "quadrupole_coupling_size_MHz": 2.1, "highest_NQR_line_MHz": 0.589}, "Sn": {"Vzz_1e21_V_per_m2": 3.33, "asymmetry": 0.0}}}, "ground_state": {"method": "r²SCAN", "program": "dft", "energy_above_hull_meV_per_atom": 54, "magnetic_order": "none"}, "notes_on_the_results": {"notes": ["At Sn, a coarser mesh of k-points may change the gradient by up to a quarter, or by 0.04 × 10²¹ V/m² where it is small.", "Where the asymmetry is near 1, Vzz's sign and axis say little.", "The remaining notes are on the crystal's structure and ground state.", "Another structure of this formula, one from Alexandria in space group I4/mmm, lies 12 meV per atom below the crystal."]}, "run_times": {"this_property": ["r²SCAN single point with electric field gradients (8 atoms, 2,704 k-points): 21 s on 16 vCPUs (Intel Xeon).", "r²SCAN single point with electric field gradients (8 atoms, 1,200 k-points): 38 s on 4 vCPUs (Intel Xeon).", "Together these used 8.1 vCPU-minutes."]}}